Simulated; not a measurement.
{"title": "On fluorinated wurtzite ZnO(10-10), with 11.9 F per nm², Al(CH₃)₃ hands one CH₃ to one Zn atom that has 1 already, and leaves with one of the surface's halogen atoms", "sort": "barrier of a ligand exchange", "process": "A model of a step in thermal atomic layer etching. Materials and reagents are varied systematically, so this pair needn't be a known or workable etch.", "equation": "F* + Al(CH₃)₃ → CH₃* + AlF(CH₃)₂", "notation": "A star marks what is bound to the surface. Each gas is the one written molecule, though some would condense or form dimers, as those of Al and Ga do strongly.", "surface": "fluorinated wurtzite ZnO(10-10), with 11.9 F per nm². The reacting atom is one of the top Zn atoms, chosen for its bonds to F. Before any exchange it has 4 F and 1 O as neighbours, of which no F is terminal. Only paths that hand the ligand to that atom were searched. It already carries 1 CH₃ in place of as many of the surface's F, in the lowest form that a search with the potential and DFT's relaxations found. A deeper search found a form 0.18 eV lower in r²SCAN+rVV10, from which no path was sought. Before this step the metal atom has already moved 4.5 Å from its site.", "series": [{"series": "On fluorides and fluorinated surfaces, Al(CH₃)₃ hands one CH₃ to a metal atom that has 1 already, and leaves with one of the surface's halogen atoms", "what_changes": "the surface", "here": "fluorinated wurtzite ZnO(10-10), with 11.9 F per nm²"}, {"series": "On fluorinated wurtzite ZnO(10-10), with 11.9 F per nm², Al(CH₃)₃ hands one CH₃ after another to one Zn atom", "what_changes": "the number that the atom has already", "here": 1}], "method": {"slab": "The slab was cut from the bulk crystal, with 4 bilayers, of which the lowest 2 are held. Some of the top layer's O were each exchanged for two F, at places that were sought with the learned potential PET-MAD and ranked in r²SCAN+rVV10. That layer is an oxyfluoride, with about a quarter of the F below the surface. Its back has the same ending, which is held too. For this record DFT relaxed all but the 72 held atoms of the slab's 147 (Zn₆₄CH₃O₄₈F₃₁), in a periodic cell of 12.23 by 12.23 Å at 116° (1.34 nm²) that is 30 Å high.", "dft": "Plane-wave PAW DFT, with a cutoff of 570 eV (around which the plane waves fade out), the Γ point alone, Gaussian smearing of 0.02 eV and a dipole correction. Each gas is one molecule in a box, at the same cutoff. Structures were converged on r²SCAN+rVV10's own forces, to 0.03 eV/Å unless a doubt says otherwise, by our optimiser, in which a learned potential only chooses the next point. Each energy is then a single point with a search for lower electronic states, magnetic ones included. The values in HSE06-D3(BJ), rev-vdW-DF2, RPBE and ωB97M-V are such single points on r²SCAN+rVV10's structures, and not those methods' own minima or saddles. RPBE has no dispersion term, so can put a state that dispersion binds, as it does a large adsorbed molecule, far too high.", "search": "Paths were searched with the potential PET-MAD (PET-MAD-S 1.6, learned from r²SCAN without spin), with D3(BJ) added. From 48 choices of reacting atoms it relaxed 300 poses with the bonds half made, tried to climb from 60 of them to saddles, and drove the bonds from 20 other starts, and found 20 paths, repeats included. The choices were of these sorts: Al goes to a bridging F that isn't bonded to that Zn atom; Al goes to a bridging F of the same Zn atom. 2 of the lowest paths were then tried in DFT. The record gives one that runs downhill from the gas if there is one, and otherwise the lowest, preferring those without side reactions. Each saddle has a negative curvature in DFT, and was followed down on both sides. A lower path, or another reaction altogether, may exist. Any barrier between the gas and the path's start wasn't searched for in DFT. Where a path's products lie above its saddle, it was ranked mostly by their energy in the potential. The potential also searched for deeper bound states, from about 30 starts in which the ligand had already passed.", "zero_point_terms": "They are harmonic, from the vibrations of 16 atoms at and around the reacting bonds, with all the others held. None is given for a value whose free molecule isn't wholly among those atoms.", "warnings": "The optimiser's points go through the program's interface for dynamics, which can warn of a trajectory's energy whenever the search jumps to an unrelated structure. A real change of electronic state at a given structure shows against its single point, and is then listed as a doubt."}, "known_errors": ["This sort missed our check against the temperatures at which chlorosilanes begin to exchange Cl for F on fluoride powders, which tests only an order. Over 14 cases, the path's highest point over the free reagent in r²SCAN+rVV10 put 16 of 22 like pairs (73%) in the measured order, where the mark was 75% and chance gives 50%. No other reagent or sort of surface was tested. Si(CH₃)₄, which doesn't react, lay above SiCl₄ on 5 of the 5 fluorides that have both values, where the mark was 5 of 6. No single step's measured barrier was found.", "A search with twice the effort and another seed led DFT to a highest saddle or a product over 0.1 eV lower in 8 of 28 repeated cases (by up to 1.19 eV), and to another sort of outcome in 3. On bare oxides alone, it found a lower one in 4 of 7. A finer k-mesh changed 14 cases' energies by 0.003 eV on average (0.4% of their mean size), and by at most 0.01.", "Molecules and crystals passed our check of the changes between like cases, against measured or tabulated enthalpies, which include the vibrations that these energies lack. r²SCAN+rVV10's mean errors, with their shares of the enthalpies' mean size, were 0.17 eV (5%) for 19 sublimations of halides, 0.10 eV (9%) for 13 gaseous dimers and adducts, 0.31 eV (33%) for 9 gas reactions that each exchange two to four F for Cl (half of it from InF₃ alone) and 0.33 eV (35%) for 4 reactions that form gaseous acetylacetonates. In the first two groups its values mostly lie above the enthalpies. On r²SCAN+rVV10's structures the four shares were 4, 8, 50 and 52% in HSE06-D3(BJ); 11, 10, 39 and 46% in rev-vdW-DF2; 43, 42, 41 and 53% in RPBE; 4, 5, 35 and 24% in ωB97M-V.", "Energies are electronic ones, extrapolated to no smearing, with no zero-point, thermal or entropy terms and no spin–orbit coupling. They hold for this slab and coverage, and the slab's size wasn't varied for this case."], "doubts": ["Some of these results are doubtful; see the notes after them."], "reacting_bonds": {"site_and_mechanism": "Al goes to a bridging F of the same Zn atom", "bonds_to_form": ["C157–Zn131", "Al148–F139"], "bonds_to_break": ["Al148–C157"], "bonds_free_to_break_or_stay": ["F139–Zn131", "F139–Zn136"]}, "outcome": "Two saddles were found on the path. This path's largest rise is from the adsorbed complex to the products apart. Off this path, a larger rise is the leaving molecule's desorption (with any later settling of the surface), after the exchange, from the most strongly bound state that a separate search found.", "values": [{"quantity": "barrier", "definition": "The energy of saddle 2 less that of the adsorbed complex. It's the path's largest rise from a minimum to a later saddle. The path itself starts 0.33 eV above the latter, and no barrier between those two was calculated. Each method takes its own largest such value, among the sound states that it calculated, so in rev-vdW-DF2 it's from the adsorbed complex to saddle 1.", "eV": {"r²SCAN+rVV10": 1.02, "HSE06-D3(BJ)": 1.04, "rev-vdW-DF2": 0.9, "RPBE": 1.01}, "agreement": "The slab's 3 methods with dispersion span 0.14 eV, or 14% of r²SCAN+rVV10's value.", "zero_point_term_to_add_eV": {"r²SCAN+rVV10": 0.0}}, {"quantity": "saddle's energy from the gas", "definition": "The energy of saddle 2 less that of the reactants apart. It's negative where the saddle lies below the gas's level. Each method takes its own largest such value, among the sound states that it calculated, so in rev-vdW-DF2 it's from the reactants apart to saddle 1.", "eV": {"r²SCAN+rVV10": -0.87, "HSE06-D3(BJ)": -0.89, "rev-vdW-DF2": -0.8, "RPBE": 0.06}, "agreement": "The slab's 3 methods with dispersion agree on the sign, and span 0.09 eV, or 10% of r²SCAN+rVV10's value. RPBE, without dispersion, has the opposite sign to r²SCAN+rVV10."}, {"quantity": "reverse barrier", "definition": "The energy of saddle 1 less that of intermediate 2. It's the largest such rise on the way back from the path's end.", "eV": {"r²SCAN+rVV10": 0.24, "HSE06-D3(BJ)": 0.25, "rev-vdW-DF2": 0.28, "RPBE": 0.41}, "agreement": "The slab's 3 methods with dispersion span 0.04 eV, or 17% of r²SCAN+rVV10's value.", "zero_point_term_to_add_eV": {"r²SCAN+rVV10": -0.04}}, {"quantity": "largest rise", "definition": "Each method's own largest rise from one state to a later one, between the reactants and the products, among the path's states that it calculated. In r²SCAN+rVV10 it's from the adsorbed complex to the products apart.", "eV": {"r²SCAN+rVV10": 1.52, "HSE06-D3(BJ)": 1.53, "rev-vdW-DF2": 1.24, "RPBE": 1.01}, "agreement": "The slab's 3 methods with dispersion span 0.29 eV, or 19% of r²SCAN+rVV10's value."}, {"quantity": "adsorption energy", "definition": "The energy of the adsorbed complex less that of the reactants apart. It's negative where the gas binds. That state is a chemically bound adduct, with Al148–F138 formed. Only places near the reacting sites were searched.", "eV": {"r²SCAN+rVV10": -1.89, "HSE06-D3(BJ)": -1.93, "rev-vdW-DF2": -1.7, "RPBE": -0.95}, "agreement": "The slab's 3 methods with dispersion agree on the sign, and span 0.23 eV, or 12% of r²SCAN+rVV10's value. RPBE, without dispersion, has the same sign as r²SCAN+rVV10."}, {"quantity": "reaction energy", "definition": "The energy of the products apart less that of the reactants apart. It's negative where the step releases energy. The surface after was relaxed from this path's end, and may not be in its lowest form.", "eV": {"r²SCAN+rVV10": -0.38, "HSE06-D3(BJ)": -0.4, "rev-vdW-DF2": -0.46, "RPBE": -0.28}, "agreement": "The slab's 3 methods with dispersion agree on the sign, and span 0.08 eV, or 21% of r²SCAN+rVV10's value. RPBE, without dispersion, has the same sign as r²SCAN+rVV10."}, {"quantity": "reaction energy before anything leaves", "definition": "The energy of the path's end less that of the reactants apart.", "eV": {"r²SCAN+rVV10": -1.07, "HSE06-D3(BJ)": -1.1, "rev-vdW-DF2": -1.02, "RPBE": -0.16}, "agreement": "The slab's 3 methods with dispersion agree on the sign, and span 0.08 eV, or 7% of r²SCAN+rVV10's value. RPBE, without dispersion, has the same sign as r²SCAN+rVV10."}, {"quantity": "desorption energy of what leaves", "definition": "The energy of the products apart less that of the path's end. It includes the surface's relaxation afterwards, and no barrier to it was searched for.", "eV": {"r²SCAN+rVV10": 0.69, "HSE06-D3(BJ)": 0.7, "rev-vdW-DF2": 0.56, "RPBE": -0.12}, "agreement": "The slab's 3 methods with dispersion agree on the sign, and span 0.14 eV, or 20% of r²SCAN+rVV10's value. RPBE, without dispersion, has the opposite sign to r²SCAN+rVV10."}, {"quantity": "reaction energy once the surface has settled", "definition": "The same equation's energy, with the surface after in the lowest form that a separate search found for the ligand on that atom. It was relaxed by DFT, at a cutoff of 570 eV throughout, and no path to it was calculated. This record's doubts don't cover that form. It counts from the lower form of the starting surface, and not from the path's own. In that form the metal atom has moved by 5.8 Å, and the value includes that. In that form, 1 of the surface's own O has changed site. That state's energy includes this, on which the methods can differ much.", "eV": {"r²SCAN+rVV10": -0.39, "rev-vdW-DF2": -0.39, "RPBE": -0.32, "HSE06-D3(BJ)": -0.46}, "agreement": "The slab's 3 methods with dispersion agree on the sign, and span 0.07 eV, or 18% of r²SCAN+rVV10's value. RPBE, without dispersion, has the same sign as r²SCAN+rVV10."}, {"quantity": "energy of the deepest bound state that a separate search found", "definition": "From the reactants apart. The potential proposed it, and DFT relaxed it. The way into it wasn't calculated. In it the exchange is done, and the molecule that is to leave is still adsorbed. It has the bonds Zn133–F138 1.91, Zn136–C157 1.95, F138–Al148 1.79, F139–Al148 1.81, Al148–C149 1.94 and Al148–C153 1.94 Å.", "eV": {"r²SCAN+rVV10": -2.32, "HSE06-D3(BJ)": -2.26, "rev-vdW-DF2": -2.1, "RPBE": -1.14}, "agreement": "The slab's 3 methods with dispersion agree on the sign, and span 0.22 eV, or 9% of r²SCAN+rVV10's value. RPBE, without dispersion, has the same sign as r²SCAN+rVV10."}, {"quantity": "rise from that state", "definition": "The energy of the leaving gas and the surface after the step, less that state's. It is the leaving molecule's desorption (with any later settling of the surface), after the exchange, from the most strongly bound state that a separate search found. It matters only if the molecule reaches that state. The other values count from the path's own states.", "eV": {"r²SCAN+rVV10": 1.95, "HSE06-D3(BJ)": 1.86, "rev-vdW-DF2": 1.63, "RPBE": 0.86}, "agreement": "The slab's 3 methods with dispersion span 0.32 eV, or 16% of r²SCAN+rVV10's value."}], "rate_constants": {"about": "log₁₀ of rates in s⁻¹ over one saddle at one site, by harmonic transition-state theory. Each takes its method's energies, and r²SCAN+rVV10's quantum vibrations of the atoms that the zero-point terms cover, with those under 50 cm⁻¹ raised to that. The spread is that of the methods with dispersion. It isn't the whole error, since tunnelling, other paths, anharmonic motion and the other atoms' entropy are left out. None is given where a barrier is too low for the theory, or from a molecule that the method binds by under 3kT. They haven't been checked against measurements, and aren't rates of growth or etching.", "tables": [{"of": "Backwards from intermediate 2 over saddle 1. The molecule can desorb instead, so this doesn't rank gases by how readily they react.", "rates": [{"celsius": 150, "log10_per_second": {"r²SCAN+rVV10": 10.3, "HSE06-D3(BJ)": 10.3, "rev-vdW-DF2": 9.9, "RPBE": 8.4}, "spread_in_decades": 0.4}, {"celsius": 250, "log10_per_second": {"r²SCAN+rVV10": 10.8, "HSE06-D3(BJ)": 10.8, "rev-vdW-DF2": 10.5, "RPBE": null}, "spread_in_decades": 0.3}, {"celsius": 350, "log10_per_second": {"r²SCAN+rVV10": 11.2, "HSE06-D3(BJ)": 11.2, "rev-vdW-DF2": 10.9, "RPBE": null}, "spread_in_decades": 0.3}]}]}, "notes": ["Where two minima follow each other on the path, the saddle between them wasn't located. They can differ in conformation or in bonding.", "The potential also found a route to the products apart with no saddle, whose top it puts at -0.6 eV, so the gas may be able to leave without crossing this one.", "The bond Al148–F139 is already made at the path's start, so the reagent is chemically bound there, and any barrier to that bond's forming is unknown."], "states": {"about": "All of these are r²SCAN+rVV10's, unless a key names another method. An atom's number is its place in the cell, and a bonded neighbour is any atom within about 1.3 times the sum of the covalent radii, which at a saddle can be a mere contact. Energies count from the surface before the step, with any arriving gas far away. An imaginary wavenumber is from DFT's curvature along a direction that the optimiser's model gave, so its size is a lower limit. Stiff vibrations are the harmonic ones above 1300 cm⁻¹, of the atoms around the reacting bonds alone. A slab's gap and edges are those of the whole thin slab at its k-points, surface states and underside included, so they aren't the material's own. Where a molecule has no bound empty level, its LUMO is a state of its box. The dipole is the whole cell's, and is positive where its positive end is on top.", "in_order": [{"state": "the surface before the step", "is": "a minimum", "lengths_Å": {"F139–Zn131": 1.94, "F139–Zn136": 1.92}, "bonded_neighbours_Å": {"Zn131": "C144 1.92, F139 1.94, O127 2.08", "Zn136": "O128 1.87, O120 2.06, F139 1.92, F140 2.09, F107 2.30", "F139": "Zn136 1.92, Zn131 1.94"}, "bader_charges_e": {"Zn131": 1.07, "Zn136": 1.39, "F139": -0.75}, "gap_eV": {"r²SCAN+rVV10": 1.34, "HSE06-D3(BJ)": 2.17}, "band_edges_from_the_vacuum_eV": {"r²SCAN+rVV10": {"highest_filled": -7.18, "lowest_empty": -5.83}, "HSE06-D3(BJ)": {"highest_filled": -7.71, "lowest_empty": -5.53}}, "dipole_e_Å": 0.19}, {"state": "the arriving gas", "is": "a molecule of AlC₃H₉", "lengths_Å": {"Al148–C157": 1.95}, "stiff_vibrations_per_cm": [1444, 1447, 3006, 3069, 3097], "bonded_neighbours_Å": {"Al148": "C149 1.95, C153 1.95, C157 1.95", "C157": "H160 1.09, H158 1.09, H159 1.10, Al148 1.95"}, "bader_charges_e": {"Al148": 2.35, "C157": -0.75}, "homo_lumo_gap_eV": {"r²SCAN+rVV10": 5.76, "HSE06-D3(BJ)": 6.42}}, {"state": "the adsorbed complex", "is": "a minimum off the path, the lowest that was found with the gas whole, which may lie at another site", "energy_eV": -1.89, "lengths_Å": {"Al148–C157": 1.94, "Al148–F138": 1.79, "C149–Zn133": 2.02}, "stiff_vibrations_per_cm": [1444, 1446, 3008, 3074, 3083], "bonded_neighbours_Å": {"Zn133": "O125 1.89, O117 1.91, C149 2.02", "F138": "Al148 1.79, Zn130 1.93", "Al148": "F138 1.79, C153 1.94, C157 1.94, C149 2.20", "C149": "H150 1.09, H151 1.10, H152 1.10, Zn133 2.02, Al148 2.20", "C157": "H159 1.09, H158 1.09, H160 1.10, Al148 1.94"}, "bader_charges_e": {"Zn133": 1.19, "F138": -0.86, "Al148": 2.43, "C149": -0.67, "C157": -0.75, "sum over the atoms from the gas": 0.35}, "gap_eV": {"r²SCAN+rVV10": 1.28, "HSE06-D3(BJ)": 2.22}, "dipole_e_Å": 0.38, "other_bonds_since_the_reactants": "Zn133–C149 and F138–Al148 formed, and Zn133–F138 parted"}, {"state": "the path's start", "is": "a minimum", "energy_eV": -1.57, "lengths_Å": {"C157–Zn131": 4.5, "Al148–F139": 1.87, "Al148–C157": 1.95, "F139–Zn131": 2.31, "F139–Zn136": 2.05}, "other_bonds_since_the_reactants": "Zn133–C153 formed"}, {"state": "saddle 1", "is": "a saddle", "energy_eV": -0.98, "lengths_Å": {"C157–Zn131": 2.48, "Al148–F139": 1.87, "Al148–C157": 2.03, "F139–Zn131": 2.16, "F139–Zn136": 2.01}, "angles_deg": {"Al148–C157–Zn131": 79, "F139–Zn131–C157": 74, "C157–Al148–F139": 93, "Zn131–F139–Al148": 91, "Zn136–F139–Al148": 151}, "imaginary_wavenumber_per_cm": 49, "stiff_vibrations_per_cm": [1429, 1462, 2924, 3003, 3087], "bonded_neighbours_Å": {"Zn131": "C144 1.92, F140 2.02, F139 2.16", "Zn136": "O128 1.87, O120 1.98, F139 2.01, F140 2.14, F107 2.16", "F139": "Al148 1.87, Zn136 2.01, Zn131 2.16", "Al148": "F139 1.87, C149 1.96, C153 2.01, C157 2.03", "C157": "H159 1.09, H158 1.10, H160 1.11, Al148 2.03"}, "bader_charges_e": {"Zn131": 1.05, "Zn136": 1.4, "F139": -0.86, "Al148": 2.42, "C157": -0.73}, "gap_eV": {"r²SCAN+rVV10": 1.21, "HSE06-D3(BJ)": 2.14}, "dipole_e_Å": 0.56, "other_bonds_since_the_reactants": "O127–Zn131 parted"}, {"state": "intermediate 1", "is": "a minimum", "energy_eV": -1.22, "lengths_Å": {"C157–Zn131": 2.05, "Al148–F139": 1.77, "Al148–C157": 2.17, "F139–Zn131": 2.74, "F139–Zn136": 1.96}, "other_bonds_since_the_reactants": "O127–Zn131 parted"}, {"state": "intermediate 2", "is": "a minimum", "energy_eV": -1.22, "lengths_Å": {"C157–Zn131": 2.04, "Al148–F139": 1.77, "Al148–C157": 2.17, "F139–Zn131": 2.76, "F139–Zn136": 1.96}, "stiff_vibrations_per_cm": [1438, 1442, 2970, 3023, 3083], "bonded_neighbours_Å": {"Zn131": "C144 1.92, C157 2.04, F140 2.15", "Zn136": "O128 1.87, O120 2.00, F139 1.96, F140 2.10, F107 2.23", "F139": "Al148 1.77, Zn136 1.96", "Al148": "F139 1.77, C153 1.95, C149 1.95, C157 2.17", "C157": "H158 1.09, H159 1.10, H160 1.10, Zn131 2.04, Al148 2.17"}, "bader_charges_e": {"Zn131": 0.95, "Zn136": 1.4, "F139": -0.87, "Al148": 2.43, "C157": -0.69}, "gap_eV": {"r²SCAN+rVV10": 1.47, "HSE06-D3(BJ)": 2.46}, "dipole_e_Å": 0.74, "other_bonds_since_the_reactants": "O127–Zn131 parted"}, {"state": "saddle 2", "is": "a saddle", "energy_eV": -0.87, "lengths_Å": {"C157–Zn131": 1.94, "Al148–F139": 1.72, "Al148–C157": 3.28, "F139–Zn131": 3.05, "F139–Zn136": 2.03}, "angles_deg": {"Al148–C157–Zn131": 87, "F139–Zn131–C157": 71, "C157–Al148–F139": 67, "Zn131–F139–Al148": 98, "Zn136–F139–Al148": 175}, "imaginary_wavenumber_per_cm": 79, "stiff_vibrations_per_cm": [1444, 1465, 2985, 3055, 3085], "bonded_neighbours_Å": {"Zn131": "C144 1.92, C157 1.94", "Zn136": "O128 1.88, O120 2.03, F140 2.01, F139 2.03, F107 2.28", "F139": "Al148 1.72, Zn136 2.03", "Al148": "F139 1.72, C149 1.93, C153 1.94", "C157": "H158 1.09, H160 1.09, H159 1.10, Zn131 1.94"}, "bader_charges_e": {"Zn131": 0.88, "Zn136": 1.42, "F139": -0.88, "Al148": 2.41, "C157": -0.36}, "gap_eV": {"r²SCAN+rVV10": 0.87, "HSE06-D3(BJ)": 1.71}, "dipole_e_Å": 0.47, "other_bonds_since_the_reactants": "O127–Zn131 parted"}, {"state": "the path's end", "is": "a minimum", "energy_eV": -1.07, "lengths_Å": {"C157–Zn131": 1.92, "Al148–F139": 1.75, "Al148–C157": 4.25, "F139–Zn131": 3.58, "F139–Zn136": 2.02}, "stiff_vibrations_per_cm": [1446, 1449, 3018, 3089, 3100], "bonded_neighbours_Å": {"Zn131": "C157 1.92, C144 1.93", "Zn136": "O128 1.89, O120 2.05, F140 2.00, F139 2.02, F107 2.31", "F139": "Al148 1.75, Zn136 2.02", "Al148": "F139 1.75, F124 1.88, C149 1.93, C153 1.99", "C157": "H159 1.09, H160 1.09, H158 1.09, Zn131 1.92"}, "bader_charges_e": {"Zn131": 0.86, "Zn136": 1.43, "F139": -0.87, "Al148": 2.47, "C157": -0.36}, "gap_eV": {"r²SCAN+rVV10": 0.63, "HSE06-D3(BJ)": 1.42}, "dipole_e_Å": 0.27, "other_bonds_since_the_reactants": "F124–Al148 formed, and F124–Zn129 and O127–Zn131 parted"}, {"state": "the surface after the step", "is": "a minimum", "lengths_Å": {"C157–Zn131": 2.12}, "stiff_vibrations_per_cm": [1431, 1457, 2938, 3044, 3113], "bonded_neighbours_Å": {"Zn131": "C144 1.92, C157 2.12, O127 2.09", "Zn136": "O128 1.89, O120 2.12, F140 2.02, C157 2.08", "C157": "H160 1.09, H158 1.09, H159 1.11, Zn136 2.08, Zn131 2.12"}, "bader_charges_e": {"Zn131": 0.94, "Zn136": 1.23, "C157": -0.48}, "gap_eV": {"r²SCAN+rVV10": 1.39, "HSE06-D3(BJ)": 2.25}, "band_edges_from_the_vacuum_eV": {"r²SCAN+rVV10": {"highest_filled": -7.05, "lowest_empty": -5.65}, "HSE06-D3(BJ)": {"highest_filled": -7.58, "lowest_empty": -5.34}}, "dipole_e_Å": 0.31, "other_bonds_since_the_reactants": "Zn136–C157 formed"}, {"state": "the leaving gas", "is": "a molecule of AlC₂H₆F", "lengths_Å": {"Al148–F139": 1.66}, "bonded_neighbours_Å": {"F139": "Al148 1.66", "Al148": "F139 1.66, C153 1.94, C149 1.94"}, "bader_charges_e": {"F139": -0.89, "Al148": 2.41}, "homo_lumo_gap_eV": {"r²SCAN+rVV10": 6.15, "HSE06-D3(BJ)": 6.69}}]}, "structures": {"about": "Positions in Å of the reacting groups and the atoms that hold them, with the vacuum along +z. The minima and saddles are r²SCAN+rVV10's. The slab is periodic in its plane, so two bonded atoms may be printed a cell apart.", "the path's start": "F107 -1.26 4.30 15.95; O120 -2.83 1.67 16.16; F124 -2.52 7.19 16.88; O127 -4.13 4.32 17.26; O128 0.19 1.77 17.07; Zn131 -3.77 3.79 19.10; Zn133 2.00 7.82 17.63; Zn136 -1.48 2.55 17.39; F139 -1.58 4.25 18.53; F140 -2.79 1.67 18.68; C144 -4.25 3.51 20.92; Al148 -0.52 5.07 19.83; C149 -1.84 6.11 20.84; H150 -2.60 6.57 20.20; H151 -2.37 5.54 21.60; H152 -1.35 6.94 21.36; C153 0.75 6.45 18.92; H154 0.08 7.29 18.75; H155 1.49 6.58 19.72; H156 1.08 5.86 18.06; C157 0.50 3.53 20.45; H158 1.10 3.08 19.65; H159 1.21 3.78 21.25; H160 -0.15 2.74 20.85", "saddle 1": "F107 -1.29 4.32 15.93; O120 -2.90 1.63 16.19; F124 -2.55 7.23 16.85; O127 -4.16 4.40 17.14; O128 0.20 1.78 17.02; Zn131 -2.77 3.04 20.03; Zn133 2.03 7.98 17.46; Zn136 -1.49 2.58 17.20; F139 -1.63 4.09 18.51; F140 -2.42 1.49 18.79; C144 -4.33 3.34 21.10; Al148 -0.89 5.21 19.80; C149 -2.34 6.47 20.17; H150 -2.22 7.42 19.64; H151 -3.33 6.08 19.91; H152 -2.39 6.73 21.23; C153 0.75 6.10 19.04; H154 0.63 7.17 19.30; H155 1.71 5.73 19.39; H156 0.69 5.97 17.95; C157 -0.63 3.69 21.12; H158 0.45 3.71 21.28; H159 -1.09 3.85 22.10; H160 -0.78 2.62 20.87", "saddle 2": "F107 -1.32 4.29 15.91; O120 -2.92 1.64 16.24; F124 -2.45 7.06 17.10; O127 -4.23 4.46 17.10; O128 0.19 1.81 17.00; Zn131 -2.99 2.53 20.59; Zn133 2.06 8.22 17.25; Zn136 -1.50 2.55 17.37; F139 -1.64 4.24 18.46; F140 -2.16 1.25 18.76; C144 -4.75 2.01 20.02; Al148 -1.65 5.74 19.31; C149 -3.23 6.14 20.33; H150 -3.58 7.16 20.18; H151 -4.06 5.46 20.11; H152 -3.00 6.04 21.40; C153 0.07 6.64 19.23; H154 0.61 6.54 20.17; H155 0.69 6.21 18.43; H156 -0.07 7.71 19.05; C157 -1.29 3.15 21.28; H158 -0.48 2.90 20.60; H159 -1.26 4.23 21.48; H160 -1.07 2.68 22.24", "the path's end": "F107 -1.30 4.27 15.88; O120 -2.88 1.67 16.27; F124 -2.07 6.77 17.28; O127 -4.21 4.46 17.12; O128 0.19 1.81 17.03; Zn131 -3.31 2.26 20.64; Zn133 2.05 8.01 17.46; Zn136 -1.48 2.58 17.45; F139 -1.39 4.34 18.45; F140 -2.16 1.24 18.78; C144 -4.92 1.80 19.69; Al148 -1.46 6.03 18.90; C149 -2.83 6.30 20.24; H150 -3.11 7.35 20.36; H151 -3.74 5.74 20.01; H152 -2.46 5.94 21.20; C153 0.37 6.79 19.04; H154 0.80 6.72 20.04; H155 1.01 6.23 18.34; H156 0.28 7.86 18.79; C157 -1.79 2.82 21.66; H158 -1.02 3.25 21.01; H159 -2.04 3.57 22.41; H160 -1.34 1.97 22.18", "the deeper bound state": "F107 -1.23 4.46 15.92; O120 -2.70 1.76 16.18; O127 -4.22 4.43 17.23; O128 0.18 1.77 16.97; Zn130 -3.23 0.34 17.35; Zn131 -4.19 3.69 19.13; Zn133 -4.90 -3.25 17.38; Zn136 -1.38 2.77 17.43; F138 -5.56 -2.65 19.07; F139 -3.66 -0.96 18.69; F140 -4.11 1.84 18.37; C144 -4.31 4.35 20.93; Al148 -4.86 -1.30 20.01; C149 -3.87 -2.04 21.50; H150 -3.28 -1.29 22.02; H151 -4.53 -2.49 22.25; H152 -3.17 -2.82 21.18; C153 -6.17 0.14 20.06; H154 -5.84 1.00 20.64; H155 -6.41 0.51 19.05; H156 -7.11 -0.21 20.50; C157 -1.35 3.93 18.99; H158 -0.29 4.16 19.11; H159 -1.87 4.89 18.89; H160 -1.68 3.46 19.91"}, "notes_on_the_results": {"doubts": ["In the adsorbed complex, from which the barrier counts, the gas is bonded to Zn133 and F138 and not to the reacting site. In r²SCAN+rVV10 0.33 eV of that value is its move from there to the path's start.", "This path leaves the surface 0.19 eV above its lowest form, so its reaction energy, and any rise to its products, overstate what the exchange has to cost from this start once the metal atom can move."]}, "run_times": ["search for low forms with the learned potential PET-MAD and D3(BJ), 6 runs (141 to 150 atoms): 1,595 to 4,819 s each on 16 vCPUs (AMD EPYC, Intel Xeon).", "r²SCAN+rVV10 relaxation, with the learned potential PET-MAD choosing the steps, 24 runs (144 to 160 atoms): 44 to 708 s each on 16 vCPUs (AMD EPYC, AMD EPYC 9755, Intel Xeon).", "r²SCAN+rVV10 single point, with a search for lower electronic states, 30 runs (144 to 160 atoms): 82 to 379 s each on 16 vCPUs (AMD EPYC, AMD EPYC 9755, Intel Xeon, Intel Xeon 6975P-C, Intel Xeon Platinum 8375C, Intel Xeon Platinum 8488C).", "search for a molecule's low forms with the learned potential OrbMol-v2, 2 runs (10 to 13 atoms): 18 s each on 8 vCPUs (AMD EPYC).", "search for the step's paths with the learned potential PET-MAD and D3(BJ) (160 atoms): 7,742 s on 16 vCPUs (AMD EPYC).", "r²SCAN+rVV10 relaxation of a molecule in the DFT code, with the learned potential PET-MAD choosing the steps, 3 runs (10 to 13 atoms): 21 to 96 s each on 8 vCPUs (AMD EPYC, Intel Xeon).", "r²SCAN+rVV10 single point of a molecule in the DFT code, with a search for lower electronic states, 5 runs (10 to 13 atoms): 26 to 100 s each on 8 vCPUs (AMD EPYC, Intel Xeon).", "r²SCAN+rVV10 search for saddles and their ends in the DFT code, with the learned potential PET-MAD choosing the steps (160 atoms): 4,344 s on 16 vCPUs (Intel Xeon).", "rev-vdW-DF2 single point of a molecule in the DFT code, with a search for lower electronic states, 4 runs (10 to 13 atoms): 19 to 91 s each on 8 vCPUs (AMD EPYC, Intel Xeon).", "RPBE single point of a molecule in the DFT code, with a search for lower electronic states, 4 runs (10 to 13 atoms): 11 to 47 s each on 8 vCPUs (AMD EPYC, Intel Xeon).", "HSE06-D3(BJ) single point of a molecule in the DFT code, with a search for lower electronic states, 4 runs (10 to 13 atoms): 29 to 97 s each on 8 vCPUs (AMD EPYC, Intel Xeon).", "rev-vdW-DF2 single point, with a search for lower electronic states, 6 runs (144 to 160 atoms): 48 to 320 s each on 16 vCPUs (AMD EPYC, AMD EPYC 9755, Intel Xeon).", "RPBE single point, with a search for lower electronic states, 6 runs (144 to 160 atoms): 33 to 169 s each on 16 vCPUs (AMD EPYC, AMD EPYC 9755, Intel Xeon).", "HSE06-D3(BJ) single point, with a search for lower electronic states, 2 runs (147 to 160 atoms): 398 to 489 s each on 16 vCPUs (AMD EPYC, Intel Xeon).", "rev-vdW-DF2 single points on 5 structures in the DFT code, with a search for lower electronic states (160 atoms): 799 s on 16 vCPUs (Intel Xeon).", "RPBE single points on 5 structures in the DFT code, with a search for lower electronic states (160 atoms): 258 s on 16 vCPUs (AMD EPYC).", "HSE06-D3(BJ) single points on 5 structures in the DFT code, with a search for lower electronic states (160 atoms): 6,132 s on 16 vCPUs (Intel Xeon Platinum 8175M).", "r²SCAN+rVV10 force constants by finite differences in the DFT code, 7 runs (147 to 160 atoms): 674 to 2,948 s each on 16 vCPUs (AMD EPYC, Intel Xeon, Intel Xeon Platinum 8488C).", "r²SCAN+rVV10 force constants by finite differences in the DFT code, 2 runs (10 to 13 atoms): 168 to 448 s each on 8 vCPUs (AMD EPYC, Intel Xeon).", "ωB97M-V single point, with a search for lower electronic states (160 atoms): 1,243 s on 16 vCPUs (AMD EPYC).", "search for bound states with the learned potential PET-MAD and D3(BJ) (160 atoms): 376 s on 16 vCPUs (Intel Xeon).", "HSE06-D3(BJ) single point, with a search for lower electronic states, 3 runs (147 to 160 atoms): 19 to 26 s each on one H100.", "search for low forms with the learned potential PET-MAD and D3(BJ) (144 atoms): 1,918 s on 32 vCPUs (AMD EPYC).", "HSE06-D3(BJ) single point, with a search for lower electronic states (144 atoms): 15 s on one H200.", "ωB97M-V single point, with a search for lower electronic states (144 atoms): 29 s on one H200.", "ωB97M-V single point, with a search for lower electronic states (150 atoms): 36 s on one H100.", "r²SCAN+rVV10 relaxation of a molecule in the DFT code, with the learned potential OrbMol-v2 choosing the steps, 2 runs (10 to 13 atoms): 20 to 28 s each on 16 vCPUs (AMD EPYC).", "a run of the DFT code that needed more memory, 2 runs (10 to 13 atoms): 31 to 49 s each on 8 vCPUs (AMD EPYC).", "ωB97M-V single point of a molecule in the DFT code, with a search for lower electronic states, 2 runs (10 to 13 atoms): 19 s each on one H200."]}